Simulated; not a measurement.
{"series": "A molecule breaks one of a surface atom's bonds (the etchant: HCOOH; the proton's relay: none; the atom's end groups: F₃; the atom's bonds to the solid: 1; the earlier steps: 2 × HF; the kind of bond: one to the solid)", "what_changes": "the surface and its site", "about": "These values are gathered from the members' own records, and the series may have further members that aren't given here. A pair of members is compared in the methods that have both. The methods disagree on it if two put it in opposite orders, each by more than any stated margin, and it's otherwise too close to tell if one is within that margin. Signs are counted likewise. A percentage is null where the mean size is within the margin. Agreement between methods doesn't show that they're right.", "quantities": [{"quantity": "the adsorption energy, in eV", "methods_and_checks": ["Plane-wave PAW DFT on slabs in VASP 6.6.1, with no zero-point terms. A learned potential proposed the structures, r²SCAN+rVV10 converged them, and any other method is a single point on those. Where 17 saddles from the same search were set against experiments, mostly for small molecules on silicon and metals, r²SCAN+rVV10's energy from the gas was off by 0.38 eV on average (70% of their mean size), and too low in 16. Against seven measured activation energies of eliminations from silanes, halodisilanes and germanes in the gas, r²SCAN+rVV10 with zero-point terms was off by 0.18 eV on average (8%), and missed our mark on the changes between like reactions (0.28 eV off, or about 100% of their mean size). On those molecules ωB97M-V (7%) and CCSD(T) (5%) met our marks. The highest step of one atom's removal didn't predict the measured activation energies of eight whole etches of Si and SiO₂, and missed our mark. Three of those, all by halogens or their atoms, had a stage for which no path to a stable product was found, and the other five were off by 0.8 eV on average (about 80%). These checks, and any counts of repeated searches, are from calculations in our DFT code, another code. The quickest 26 of 28 steps that were searched afresh in both codes had the same sort of outcome, though in one a search found only a part of the path. Their r²SCAN+rVV10 barriers and other energies differed by a mean 0.018 eV (under 2%), and by at most 0.05 eV but for two reaction energies (0.13 and 0.28 eV), whose searches probably found different products. The other 2 weren't compared. RPBE has no dispersion term, so can put a state that dispersion binds, as it does a large adsorbed molecule, far too high. The methods' agreement is therefore also counted without it. A value “on a cluster” is a hybrid's on the slab, corrected to the named method on a cluster that is cut from it, and so isn't independent of that hybrid's."], "members": [{"member": "amorphous SiO₂ with 4.1 OH per nm²; site 1; (*O)SiF₃; bond to *O (a back bond)", "note": "Its own record lists a doubt. Its path starts with one bond already parted, for which no saddle was located.", "r²SCAN+rVV10": -0.67, "CCSD(T) on a cluster": -0.58, "HSE06-D3(BJ)": -0.57, "rev-vdW-DF2": -0.55, "RPBE": 0.09, "ωB97M-V on a cluster": -0.61}, {"member": "α-cristobalite SiO₂(101) with 4.9 single silanols per nm²; site 1; (*O)SiF₃; bond to *O (a back bond)", "note": "Its own record lists a doubt. Its path starts after some of the surface's atoms have changed their bonds, whose barrier wasn't calculated.", "r²SCAN+rVV10": -0.78, "CCSD(T) on a cluster": -0.71, "HSE06-D3(BJ)": -0.72, "rev-vdW-DF2": -0.7, "RPBE": -0.1, "ωB97M-V on a cluster": -0.71}], "agreement": {"margin": 0.03, "all methods but CCSD(T) on a cluster and RPBE and ωB97M-V on a cluster": {"on_each_member's_sign": {"agree": 2, "disagree": 0}, "on_each_pair's_order": {"agree": 1, "disagree": 0}}, "all methods": {"on_each_member's_sign": {"agree": 1, "disagree": 1}, "on_each_pair's_order": {"agree": 1, "disagree": 0}}, "HSE06-D3(BJ) against r²SCAN+rVV10": {"on_each_member's_sign": {"agree": 2, "disagree": 0}, "on_each_pair's_order": {"agree": 1, "disagree": 0}, "mean_difference": 0.08, "mean_absolute_difference_as_percent_of_the_mean_size": 11.0, "mean_absolute_difference_in_changes_between_members_as_percent_of_their_mean_size": 36.4}, "rev-vdW-DF2 against r²SCAN+rVV10": {"on_each_member's_sign": {"agree": 2, "disagree": 0}, "on_each_pair's_order": {"agree": 1, "disagree": 0}, "mean_difference": 0.1, "mean_absolute_difference_as_percent_of_the_mean_size": 13.8, "mean_absolute_difference_in_changes_between_members_as_percent_of_their_mean_size": 36.4}, "CCSD(T) on a cluster against r²SCAN+rVV10": {"on_each_member's_sign": {"agree": 2, "disagree": 0}, "on_each_pair's_order": {"agree": 1, "disagree": 0}, "mean_difference": 0.08, "mean_absolute_difference_as_percent_of_the_mean_size": 11.0, "mean_absolute_difference_in_changes_between_members_as_percent_of_their_mean_size": 18.2}, "RPBE against r²SCAN+rVV10": {"on_each_member's_sign": {"agree": 1, "disagree": 1}, "on_each_pair's_order": {"agree": 1, "disagree": 0}, "mean_difference": 0.72, "mean_absolute_difference_as_percent_of_the_mean_size": 99.3, "mean_absolute_difference_in_changes_between_members_as_percent_of_their_mean_size": 72.7}, "ωB97M-V on a cluster against r²SCAN+rVV10": {"on_each_member's_sign": {"agree": 2, "disagree": 0}, "on_each_pair's_order": {"agree": 1, "disagree": 0}, "mean_difference": 0.065, "mean_absolute_difference_as_percent_of_the_mean_size": 9.0, "mean_absolute_difference_in_changes_between_members_as_percent_of_their_mean_size": 9.1}}}, {"quantity": "the reaction energy, in eV", "methods_and_checks": ["Plane-wave PAW DFT on slabs in VASP 6.6.1, with no zero-point terms. A learned potential proposed the structures, r²SCAN+rVV10 converged them, and any other method is a single point on those. Where 17 saddles from the same search were set against experiments, mostly for small molecules on silicon and metals, r²SCAN+rVV10's energy from the gas was off by 0.38 eV on average (70% of their mean size), and too low in 16. Against seven measured activation energies of eliminations from silanes, halodisilanes and germanes in the gas, r²SCAN+rVV10 with zero-point terms was off by 0.18 eV on average (8%), and missed our mark on the changes between like reactions (0.28 eV off, or about 100% of their mean size). On those molecules ωB97M-V (7%) and CCSD(T) (5%) met our marks. The highest step of one atom's removal didn't predict the measured activation energies of eight whole etches of Si and SiO₂, and missed our mark. Three of those, all by halogens or their atoms, had a stage for which no path to a stable product was found, and the other five were off by 0.8 eV on average (about 80%). These checks, and any counts of repeated searches, are from calculations in our DFT code, another code. The quickest 26 of 28 steps that were searched afresh in both codes had the same sort of outcome, though in one a search found only a part of the path. Their r²SCAN+rVV10 barriers and other energies differed by a mean 0.018 eV (under 2%), and by at most 0.05 eV but for two reaction energies (0.13 and 0.28 eV), whose searches probably found different products. The other 2 weren't compared. RPBE has no dispersion term, so can put a state that dispersion binds, as it does a large adsorbed molecule, far too high. The methods' agreement is therefore also counted without it. A value “on a cluster” is a hybrid's on the slab, corrected to the named method on a cluster that is cut from it, and so isn't independent of that hybrid's."], "members": [{"member": "amorphous SiO₂ with 4.1 OH per nm²; site 1; (*O)SiF₃; bond to *O (a back bond)", "note": "Its own record lists a doubt. It's to the lowest product found. The path's own is +0.63 eV in r²SCAN+rVV10.", "r²SCAN+rVV10": 0.44, "HSE06-D3(BJ)": 0.47, "rev-vdW-DF2": 0.37, "RPBE": 0.21}, {"member": "α-cristobalite SiO₂(101) with 4.9 single silanols per nm²; site 1; (*O)SiF₃; bond to *O (a back bond)", "note": "Its own record lists a doubt. Its path starts after some of the surface's atoms have changed their bonds, whose barrier wasn't calculated. It's to the lowest product found. The path's own is +0.54 eV in r²SCAN+rVV10.", "r²SCAN+rVV10": 0.45, "HSE06-D3(BJ)": 0.52, "rev-vdW-DF2": 0.41, "RPBE": 0.16}], "agreement": {"margin": 0.03, "all methods but RPBE": {"on_each_member's_sign": {"agree": 2, "disagree": 0}, "on_each_pair's_order": {"agree": 0, "disagree": 0, "too_close_to_tell": 1}}, "all methods": {"on_each_member's_sign": {"agree": 2, "disagree": 0}, "on_each_pair's_order": {"agree": 0, "disagree": 1}}, "HSE06-D3(BJ) against r²SCAN+rVV10": {"on_each_member's_sign": {"agree": 2, "disagree": 0}, "on_each_pair's_order": {"agree": 0, "disagree": 0, "too_close_to_tell": 1}, "mean_difference": 0.05, "mean_absolute_difference_as_percent_of_the_mean_size": 11.2, "mean_absolute_difference_in_changes_between_members_as_percent_of_their_mean_size": null}, "rev-vdW-DF2 against r²SCAN+rVV10": {"on_each_member's_sign": {"agree": 2, "disagree": 0}, "on_each_pair's_order": {"agree": 0, "disagree": 0, "too_close_to_tell": 1}, "mean_difference": -0.055, "mean_absolute_difference_as_percent_of_the_mean_size": 12.4, "mean_absolute_difference_in_changes_between_members_as_percent_of_their_mean_size": null}, "RPBE against r²SCAN+rVV10": {"on_each_member's_sign": {"agree": 2, "disagree": 0}, "on_each_pair's_order": {"agree": 0, "disagree": 0, "too_close_to_tell": 1}, "mean_difference": -0.26, "mean_absolute_difference_as_percent_of_the_mean_size": 58.4, "mean_absolute_difference_in_changes_between_members_as_percent_of_their_mean_size": null}}}]}